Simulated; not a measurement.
{"formula": "MoO2", "space_group": "P2_1/c", "property": "relaxed structure and ground state", "method": {"name": "B3LYP", "program": "dft", "in_general": "The crystal is relaxed with density functional theory in a plane-wave PAW code, using B3LYP, a hybrid functional that was fitted to molecules, with a fifth of exact exchange, with spin. DFT starts from a learned potential's guess (PET-MAD or PET-OMat) where that lies near the starting structure, and from the starting structure too where the guess goes far. A few collinear magnetic orders are tried wherever a moment survives, and the relaxation keeps the starting symmetry unless such an order lowers it. All this is at 0 K, for perfectly ordered crystals, without zero-point energy, spin–orbit coupling, a Hubbard U or long-range dispersion forces. Here r²SCAN relaxes each crystal first and searches its magnetic orders. B3LYP then relaxes it again on a coarser k-mesh, and its energy is corrected to the usual mesh by the change that r²SCAN shows between the two. In HSE06, where we tested it, that leaves an error of about 2 meV per atom in an insulator, and up to 20 in a metal. Where both functionals give a crystal no moments and a gap of over 0.15 eV, and r²SCAN shows that the coarser mesh displaces its structure, that is corrected in the same way."}, "caution": "Some of these results are doubtful; see the notes after them.", "structure": {"cell": {"a": 5.582, "b": 4.89, "c": 5.673, "beta": 119.61}, "sites": [["Mo", "4e", 0.2308, 0.0102, 0.2134], ["O", "4e", 0.1088, 0.7177, 0.3775], ["O", "4e", 0.3908, 0.1999, 0.5903]], "relaxed_in": "B3LYP", "starting_structure": "a calculated one from the Materials Project", "before_relaxation": {"space_group": "P2_1/c", "cell": {"a": 5.541, "b": 4.869, "c": 5.641, "beta": 120.18}, "sites": [["Mo", "4e", 0.2299, 0.0078, 0.2132], ["O", "4e", 0.1118, 0.719, 0.3777], ["O", "4e", 0.3906, 0.1979, 0.5917]]}}, "values": {"volume_Å3_per_atom": 11.22, "density_g_per_cm3": 6.31, "formation_energy_eV_per_atom": -2.086, "band_gap_eV": 0.64, "least_direct_gap_eV": 0.78, "magnetic_order": "antiferromagnetic", "net_spin_moment_μB_per_formula_unit": 0.0, "largest_atomic_spin_moment_μB": 0.49}, "notes_on_the_results": {"notes": ["Relaxed MoO₂: space group P2_1/c, 12 atoms in the primitive cell, 11.22 Å³ per atom, 6.31 g/cm³", "Neighbours: Mo has 6 O at 1.98 to 2.11 Å and 1 Mo at 2.52 Å [MoO₆ octahedron, angles 82 to 102°]. O1 has 3 Mo (1 at 1.98, 1 at 2.00 and 1 at 2.01 Å). O2 has 3 Mo (1 at 1.98, 1 at 2.08 and 1 at 2.11 Å).", "Formation energy: −2.086 eV per atom, from bcc Mo (space group Im-3m) and O₂ molecules.", "Magnetism: antiferromagnetic, with no net moment. Spins are opposed in all of the Mo–Mo pairs at 2.52 Å and in none at 3.16 Å. The spins form (100) layers 2.2 to 2.6 Å apart, two up and two down. The pairs that O bridges at over 140° are Mo–O–Mo at 3.81 Å (143°), all parallel. The moments within atomic spheres, whose radii are about 0.4 of each atom's shortest bond and so grow with it, are Mo ±0.49 μB. r²SCAN's lowest order has no gap, and this order is the lowest with opposed spins that a search in r²SCAN with a U found. B3LYP didn't give both parallel and opposed spins in states that can be compared, so no energy between orders is given.", "B3LYP began from r²SCAN's result, and ran on a coarser k-mesh. r²SCAN makes this crystal a metal, unlike B3LYP, so it can't correct the energy for that mesh, which may leave it off by a few meV per atom.", "r²SCAN had relaxed the crystal to 10.95 Å³ per atom.", "Band gap (B3LYP): 0.64 eV, indirect. The least direct gap is 0.78 eV. That is in the zone of the magnetic cell, which is twice as large as the crystal's primitive cell and folds its bands. On this structure r²SCAN has no gap."]}, "run_times": {"this_calculation": ["r²SCAN single point, 8 runs (12 atoms): from 5 s (126 k-points, light settings) to 34 s (126 k-points, spin-polarised, light settings) on 4 vCPUs, summing to 1.9 min.", "r²SCAN single point, 9 runs: from 6 s (24 atoms, 48 k-points, spin-polarised) to 65 s (24 atoms, 336 k-points, spin-polarised) on 16 vCPUs, summing to 2.5 min.", "r²SCAN relaxation (12 atoms, 288 k-points, 6 steps): 18 s on 16 vCPUs (Intel Xeon).", "r²SCAN+U single point, 14 runs: from 10 s (12 atoms, 126 k-points, light settings) to 33 s (12 atoms, 64 k-points, spin-polarised) on 4 vCPUs (Intel Xeon), summing to 5.3 min.", "r²SCAN+U single point, 14 runs (spin-polarised): from 6 s (24 atoms, 72 k-points, light settings) to 42 s (24 atoms, 80 k-points, light settings) on 16 vCPUs, summing to 3.8 min.", "r²SCAN+U search for the lowest filling of the orbitals, 2 runs (spin-polarised, light settings): 33 s (24 atoms, 12 k-points) and 5.0 min (12 atoms, 3×3×3 k-mesh) on 4 vCPUs (Intel Xeon).", "B3LYP single point, 6 runs: from 50 s (12 atoms, 96 k-points) to 6.5 min (24 atoms, 48 k-points, spin-polarised) on 16 vCPUs, summing to 20 min.", "B3LYP single point (24 atoms, 64 k-points, spin-polarised): 2.6 min on 32 vCPUs (AMD EPYC).", "PBEsol+U single point, 12 runs (spin-polarised): from 5 s (12 atoms, 3×3×3 k-mesh) to 30 s (24 atoms, 12 k-points) on 4 vCPUs, summing to 2.8 min.", "PBEsol+U search for the lowest filling of the orbitals, 3 runs (spin-polarised, light settings): from 86 s (12 atoms, 3×3×3 k-mesh) to 2.3 min (24 atoms, 12 k-points) on 4 vCPUs, summing to 5.4 min.", "B3LYP single point, 3 runs (24 atoms, spin-polarised): from 74 s (48 k-points) to 2.2 min (64 k-points) on 16 vCPUs, summing to 4.7 min.", "B3LYP relaxation (24 atoms, 48 k-points, spin-polarised, 7 steps): 6.0 min on 16 vCPUs (AMD EPYC).", "B3LYP relaxation (12 atoms, 96 k-points, 6 steps): 5.2 min on 16 vCPUs (Intel Xeon).", "r²SCAN single point with band energies, 2 runs (24 atoms, 336 k-points, spin-polarised): 54 s (bands at 226 k-points) and 66 s (bands at 35 k-points) on 16 vCPUs.", "B3LYP single point with band energies, 4 runs (24 atoms, 64 k-points, spin-polarised): from 99 s (bands at 10 k-points) to 2.5 min (bands at 9 k-points) on 16 vCPUs (AMD EPYC), summing to 7.7 min.", "B3LYP single point with band energies (24 atoms, 64 k-points, bands at 7 k-points, spin-polarised): 4.5 min on 32 vCPUs (AMD EPYC).", "Together these used 19 vCPU-hours."]}}